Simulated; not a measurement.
{"pair": "Sb–Lu", "atomic_numbers": [51, 71], "series": ["Short-range repulsion between Sb and another atom", "Short-range repulsion between Lu and another atom"], "about": "The energy of two neutral atoms as they're pushed together, over that of the separate atoms in the same method. It sets how an ion scatters and slows in plasma etching, sputtering and implantation. Each value is that of the lowest electronic state found with the nuclei at rest. A real collision can be too fast to stay in that state, and can eject electrons, and in a solid the neighbours change the last few eV.", "method": "All-electron calculations in PySCF, spin-unrestricted, with scalar relativity (spin-free X2C), Gaussian nuclei, density fitting and no spin–orbit coupling. The basis is Dyall's uncontracted all-electron triple-zeta one, to which we added even-tempered diffuse functions, and d and f functions in its gaps. It has no counterpoise correction. Of the functionals, r²SCAN is the main one, and only ωB97M-V has a term for dispersion.", "search": "At each distance r²SCAN searched the spins and the numbers of filled σ, π, δ and φ orbitals, in the like double-zeta basis, with real orbitals and the symmetry C2v. It moved one electron at a time, tried the neighbouring distances' configurations and orbitals, and tried opposite spins on the two atoms. The other methods ranked up to twelve of its configurations within 2 eV of its lowest, in that basis. Its own lowest few and each of theirs were then run in the triple-zeta basis, where each method gives its lowest. They all start from r²SCAN's orbitals, so they can miss a state that it puts higher or lacks, as where Hartree–Fock would part the two spins further, or slide into another of the same symmetry. No solution's stability was tested, so one may be a saddle point, and too high. For each free atom, up to eight within 2 eV were run in every method. A d-block atom was also run from every high-spin filling of its s and d orbitals, and of their hybrids. Under about 100 eV, Hartree–Fock then made a like search of its own for the pair, and gives the lower of its two results. MP2 and CCSD(T) weren't run on that search's states.", "correlated_methods": "CCSD(T) is unrestricted MP2 in the triple-zeta basis, plus the difference between CCSD(T) and MP2 in the double-zeta one, without its highest empty orbitals. For the pair it's the lowest over the configurations that are lowest in r²SCAN, ωB97M-V or MP2. A run with an amplitude over 0.6 has broken down, and isn't counted, for the pair or for an atom. CCSD(T) also needs the same Hartree–Fock determinant in both bases. So under 100 eV it isn't given where a jump in the difference between their MP2 correlation energies suggests otherwise, as at about 0.2% of points. MP2 and CCSD(T) correlate the outer 38 of the 122 electrons, and are given only at distances where a gap still lies between those and the rest. In MP2 tests of four heavy pairs that freeze shallow shells, that raised the repulsion by up to 4% at 20 to 110 eV, and by up to 16% at a few eV.", "formulas": "ZBL, Kr–C and Molière aren't calculations of this pair. They're the general screened Coulomb formulas that simulators of sputtering and implantation use, with the last two on Firsov's screening length, as in SDTrimSP's manual (Mutzke et al., report IPP 2019-02).", "numerical_checks": "A sample of 89 pairs was searched again, about twice as widely. Atoms with open d shells are the hardest to search, and there is one such atom in 39 of those pairs, and two in 14. Of the sample's 1845 distances, the second search was over 0.05 eV lower at 5 (at worst by 0.08 eV, for Mg–La at 2.2 Å, or 4% of its energy of 2.11 eV), and the first at 4 (at worst by 0.12 eV, for Br–Zr at 2 Å, or 7.1% of its energy of -1.67 eV). At 24 test geometries of 12 pairs, a much finer grid, exact integrals on the same density, and dropping fewer nearly dependent functions each moved r²SCAN's repulsion by at most 0.004 eV, and at most 0.7%.", "lab_check": "This sort of pair hasn't been checked against measurements, which we have only for pairs of noble gases. Pairs of noble gases missed our check against 26 curves of 14 pairs, which were fitted to the scattering of fast beams between 1954 and 1974, and mostly come from one review (Leonas, Sov. Phys. Usp. 15, 266 (1973)). At the middles of those curves, from 0.4 to 78 eV, r²SCAN's closest approach is off by a mean 5.4% (the mark was 5%, the signed mean is +3.7% and the worst 13%), CCSD(T)'s by 5.4% and the ZBL formula's by 9.7%. In its changes between pairs, of a mean 0.61 Å, r²SCAN is off by 21% (the mark was a third), with the right sign in 219 of the 222 over 0.1 Å.", "free_atoms_in_r²SCAN": {"Sb": {"spin": 3, "highest_filled_level_eV": -5.83}, "Lu": {"spin": 1, "highest_filled_level_eV": -2.62}}, "energies_eV": [{"distance_Å": 0.4, "r²SCAN": 8019.2, "LDA": 7999.4, "PBE0": 8013.9, "ωB97M-V": 8019.3, "Hartree–Fock": 8024.2, "ZBL": 8826.5, "Kr–C": 7751.3, "Molière": 9360.2}, {"distance_Å": 0.45, "r²SCAN": 5510.6, "LDA": 5495.8, "PBE0": 5506.9, "ωB97M-V": 5511.1, "Hartree–Fock": 5512.7, "ZBL": 6222.6, "Kr–C": 5399.0, "Molière": 6775.1}, {"distance_Å": 0.5, "r²SCAN": 3897.4, "LDA": 3885.5, "PBE0": 3895.2, "ωB97M-V": 3898.9, "Hartree–Fock": 3900.8, "ZBL": 4487.7, "Kr–C": 3845.9, "Molière": 4978.2}, {"distance_Å": 0.6, "r²SCAN": 2106.6, "LDA": 2098.1, "PBE0": 2105.7, "ωB97M-V": 2108.7, "Hartree–Fock": 2111.9, "ZBL": 2460.6, "Kr–C": 2057.9, "Molière": 2775.3}, {"distance_Å": 0.7, "r²SCAN": 1203.8, "LDA": 1197.1, "PBE0": 1203.6, "ωB97M-V": 1206.1, "Hartree–Fock": 1210.5, "ZBL": 1422.3, "Kr–C": 1161.2, "Molière": 1594.5}, {"distance_Å": 0.8, "r²SCAN": 707.4, "LDA": 702.1, "PBE0": 707.7, "ωB97M-V": 709.7, "Hartree–Fock": 714.5, "ZBL": 855.3, "Kr–C": 680.4, "Molière": 935.7}, {"distance_Å": 0.9, "r²SCAN": 431.9, "LDA": 427.6, "PBE0": 432.4, "ωB97M-V": 434.0, "Hartree–Fock": 438.7, "ZBL": 530.9, "Kr–C": 409.6, "Molière": 557.9}, {"distance_Å": 1.0, "r²SCAN": 274.7, "LDA": 271.0, "PBE0": 275.2, "ωB97M-V": 276.5, "Hartree–Fock": 281.0, "ZBL": 338.4, "Kr–C": 251.5, "Molière": 336.8}, {"distance_Å": 1.1, "r²SCAN": 179.9, "LDA": 176.6, "PBE0": 180.3, "ωB97M-V": 181.3, "Hartree–Fock": 185.7, "MP2": 179.4, "CCSD(T)": 181.5, "ZBL": 220.8, "Kr–C": 156.7, "Molière": 205.4}, {"distance_Å": 1.2, "r²SCAN": 119.1, "LDA": 116.2, "PBE0": 119.6, "ωB97M-V": 120.6, "Hartree–Fock": 124.5, "MP2": 118.9, "CCSD(T)": 120.6, "ZBL": 147.2, "Kr–C": 98.74, "Molière": 126.3}, {"distance_Å": 1.3, "r²SCAN": 79.1, "LDA": 76.6, "PBE0": 79.67, "ωB97M-V": 80.43, "Hartree–Fock": 84.15, "MP2": 78.75, "CCSD(T)": 80.36, "ZBL": 99.95, "Kr–C": 62.77, "Molière": 78.22}, {"distance_Å": 1.4, "r²SCAN": 52.74, "LDA": 50.02, "PBE0": 53.03, "ωB97M-V": 53.36, "Hartree–Fock": 57.36, "MP2": 51.81, "CCSD(T)": 53.28, "ZBL": 69.08, "Kr–C": 40.19, "Molière": 48.72}, {"distance_Å": 1.5, "r²SCAN": 34.93, "LDA": 32.47, "PBE0": 35.14, "ωB97M-V": 35.41, "Hartree–Fock": 39.29, "MP2": 33.98, "CCSD(T)": 35.3, "ZBL": 48.5, "Kr–C": 25.88, "Molière": 30.51}, {"distance_Å": 1.6, "r²SCAN": 23.0, "LDA": 20.81, "PBE0": 23.2, "ωB97M-V": 23.43, "Hartree–Fock": 27.02, "MP2": 22.14, "CCSD(T)": 23.3, "ZBL": 34.52, "Kr–C": 16.75, "Molière": 19.19}, {"distance_Å": 1.8, "r²SCAN": 9.285, "LDA": 7.521, "PBE0": 9.487, "ωB97M-V": 9.718, "Hartree–Fock": 12.86, "MP2": 8.676, "CCSD(T)": 9.584, "ZBL": 18.14, "Kr–C": 7.097, "Molière": 7.675}, {"distance_Å": 2.0, "r²SCAN": 2.544, "LDA": 1.089, "PBE0": 2.726, "ωB97M-V": 3.002, "Hartree–Fock": 5.63, "MP2": 2.116, "CCSD(T)": 2.832, "ZBL": 9.9, "Kr–C": 3.047, "Molière": 3.108}, {"distance_Å": 2.2, "r²SCAN": -0.685, "LDA": -1.938, "PBE0": -0.538, "ωB97M-V": -0.225, "Hartree–Fock": 1.945, "MP2": -0.989, "CCSD(T)": -0.455, "ZBL": 5.562, "Kr–C": 1.322, "Molière": 1.272}, {"distance_Å": 2.4, "r²SCAN": -1.991, "LDA": -3.12, "PBE0": -1.874, "ωB97M-V": -1.53, "Hartree–Fock": 0.3, "MP2": -2.204, "CCSD(T)": -1.831, "ZBL": 3.193, "Kr–C": 0.578, "Molière": 0.525}], "closest_approach": {"about": "The turning point of a head-on collision with that energy in the centre-of-mass frame, by interpolating each method's energies.", "values": [{"energy_eV": 1, "distance_Å": {"r²SCAN": 2.076, "LDA": 2.004, "PBE0": 2.085, "ωB97M-V": 2.103, "Hartree–Fock": 2.284, "MP2": 2.055, "CCSD(T)": 2.091, "ZBL": 2.836, "Kr–C": 2.267, "Molière": 2.254}, "formulas'_errors_in_%_of_r²SCAN's_distance": {"ZBL": 36.6, "Kr–C": 9.2, "Molière": 8.6}, "of_the_methods_but_Hartree–Fock": {"spread_in_%_of_r²SCAN's_distance": 4.8, "against_ZBL": "all stop the atoms closer together"}}, {"energy_eV": 3, "distance_Å": {"r²SCAN": 1.981, "LDA": 1.923, "PBE0": 1.988, "ωB97M-V": 2.0, "Hartree–Fock": 2.128, "MP2": 1.962, "CCSD(T)": 1.993, "ZBL": 2.423, "Kr–C": 2.004, "Molière": 2.008}, "formulas'_errors_in_%_of_r²SCAN's_distance": {"ZBL": 22.3, "Kr–C": 1.2, "Molière": 1.4}, "of_the_methods_but_Hartree–Fock": {"spread_in_%_of_r²SCAN's_distance": 3.9, "against_ZBL": "all stop the atoms closer together"}}, {"energy_eV": 10, "distance_Å": {"r²SCAN": 1.785, "LDA": 1.75, "PBE0": 1.789, "ωB97M-V": 1.794, "Hartree–Fock": 1.864, "MP2": 1.772, "CCSD(T)": 1.791, "ZBL": 1.997, "Kr–C": 1.72, "Molière": 1.742}, "formulas'_errors_in_%_of_r²SCAN's_distance": {"ZBL": 11.8, "Kr–C": -3.7, "Molière": -2.4}, "of_the_methods_but_Hartree–Fock": {"spread_in_%_of_r²SCAN's_distance": 2.5, "against_ZBL": "all stop the atoms closer together"}}, {"energy_eV": 30, "distance_Å": {"r²SCAN": 1.537, "LDA": 1.518, "PBE0": 1.538, "ωB97M-V": 1.54, "Hartree–Fock": 1.572, "MP2": 1.529, "CCSD(T)": 1.539, "ZBL": 1.642, "Kr–C": 1.466, "Molière": 1.504}, "formulas'_errors_in_%_of_r²SCAN's_distance": {"ZBL": 6.9, "Kr–C": -4.6, "Molière": -2.2}, "of_the_methods_but_Hartree–Fock": {"spread_in_%_of_r²SCAN's_distance": 1.5, "against_ZBL": "all stop the atoms closer together"}}, {"energy_eV": 100, "distance_Å": {"r²SCAN": 1.243, "LDA": 1.236, "PBE0": 1.244, "ωB97M-V": 1.246, "Hartree–Fock": 1.256, "MP2": 1.242, "CCSD(T)": 1.246, "ZBL": 1.3, "Kr–C": 1.197, "Molière": 1.249}, "formulas'_errors_in_%_of_r²SCAN's_distance": {"ZBL": 4.6, "Kr–C": -3.6, "Molière": 0.5}, "of_the_methods_but_Hartree–Fock": {"spread_in_%_of_r²SCAN's_distance": 0.8, "against_ZBL": "all stop the atoms closer together"}}, {"energy_eV": 300, "distance_Å": {"r²SCAN": 0.98, "LDA": 0.977, "PBE0": 0.98, "ωB97M-V": 0.981, "Hartree–Fock": 0.985, "ZBL": 1.028, "Kr–C": 0.963, "Molière": 1.023}, "formulas'_errors_in_%_of_r²SCAN's_distance": {"ZBL": 4.9, "Kr–C": -1.7, "Molière": 4.4}, "of_the_methods_but_Hartree–Fock": {"spread_in_%_of_r²SCAN's_distance": 0.4, "against_ZBL": "all stop the atoms closer together"}}, {"energy_eV": 1000, "distance_Å": {"r²SCAN": 0.734, "LDA": 0.733, "PBE0": 0.734, "ωB97M-V": 0.735, "Hartree–Fock": 0.736, "ZBL": 0.769, "Kr–C": 0.727, "Molière": 0.787}, "formulas'_errors_in_%_of_r²SCAN's_distance": {"ZBL": 4.7, "Kr–C": -0.9, "Molière": 7.2}, "of_the_methods_but_Hartree–Fock": {"spread_in_%_of_r²SCAN's_distance": 0.2, "against_ZBL": "all stop the atoms closer together"}}, {"energy_eV": 3000, "distance_Å": {"r²SCAN": 0.541, "LDA": 0.54, "PBE0": 0.541, "ωB97M-V": 0.541, "Hartree–Fock": 0.541, "ZBL": 0.566, "Kr–C": 0.539, "Molière": 0.586}, "formulas'_errors_in_%_of_r²SCAN's_distance": {"ZBL": 4.6, "Kr–C": -0.4, "Molière": 8.4}, "of_the_methods_but_Hartree–Fock": {"spread_in_%_of_r²SCAN's_distance": 0.1, "against_ZBL": "all stop the atoms closer together"}}]}, "momentum_transfer_cross_section": {"about": "The classical scattering integral of 1 − cos θ over the impact area, at that energy in the centre-of-mass frame, by our own quadrature. A calculated curve counts only where it's positive, so the pair's attraction is left out. The nuclear stopping is the energy that the moving atom loses to one at rest, integrated over the impact area, and so is that area times half its loss in a head-on collision. It's for the elements' mean masses, and leaves out electronic stopping.", "values": [{"energy_eV": 100, "area_Å²": {"r²SCAN": 5.58, "LDA": 5.51, "PBE0": 5.59, "ωB97M-V": 5.61, "Hartree–Fock": 5.72, "MP2": 5.56, "CCSD(T)": 5.61, "ZBL": 6.09, "Kr–C": 5.08, "Molière": 5.46}, "formulas'_errors_in_%_of_r²SCAN's_area": {"ZBL": 9.1, "Kr–C": -9.0, "Molière": -2.2}, "nuclear_stopping": {"Sb on Lu": {"energy_in_the_laboratory_eV": 170, "eV_Å²": {"r²SCAN": 458.0, "ZBL": 500.0}}, "Lu on Sb": {"energy_in_the_laboratory_eV": 244, "eV_Å²": {"r²SCAN": 659.0, "ZBL": 718.0}}}}, {"energy_eV": 300, "area_Å²": {"r²SCAN": 3.57, "LDA": 3.54, "PBE0": 3.57, "ωB97M-V": 3.58, "Hartree–Fock": 3.61, "ZBL": 3.87, "Kr–C": 3.37, "Molière": 3.75}, "formulas'_errors_in_%_of_r²SCAN's_area": {"ZBL": 8.5, "Kr–C": -5.4, "Molière": 5.2}, "nuclear_stopping": {"Sb on Lu": {"energy_in_the_laboratory_eV": 509, "eV_Å²": {"r²SCAN": 878.0, "ZBL": 953.0}}, "Lu on Sb": {"energy_in_the_laboratory_eV": 731, "eV_Å²": {"r²SCAN": 1260.0, "ZBL": 1370.0}}}}, {"energy_eV": 1000, "area_Å²": {"r²SCAN": 2.03, "LDA": 2.02, "PBE0": 2.03, "ωB97M-V": 2.03, "Hartree–Fock": 2.04, "ZBL": 2.23, "Kr–C": 1.99, "Molière": 2.3}, "formulas'_errors_in_%_of_r²SCAN's_area": {"ZBL": 9.7, "Kr–C": -2.0, "Molière": 13.4}, "nuclear_stopping": {"Sb on Lu": {"energy_in_the_laboratory_eV": 1696, "eV_Å²": {"r²SCAN": 1670.0, "ZBL": 1830.0}}, "Lu on Sb": {"energy_in_the_laboratory_eV": 2437, "eV_Å²": {"r²SCAN": 2390.0, "ZBL": 2630.0}}}}, {"energy_eV": 3000, "area_Å²": {"r²SCAN": 1.14, "LDA": 1.14, "PBE0": 1.14, "ωB97M-V": 1.14, "Hartree–Fock": 1.15, "ZBL": 1.25, "Kr–C": 1.13, "Molière": 1.34}, "formulas'_errors_in_%_of_r²SCAN's_area": {"ZBL": 9.3, "Kr–C": -1.3, "Molière": 17.1}, "nuclear_stopping": {"Sb on Lu": {"energy_in_the_laboratory_eV": 5088, "eV_Å²": {"r²SCAN": 2820.0, "ZBL": 3080.0}}, "Lu on Sb": {"energy_in_the_laboratory_eV": 7311, "eV_Å²": {"r²SCAN": 4050.0, "ZBL": 4420.0}}}}]}, "electronic_states": {"about": "In r²SCAN. The screening is the energy as a share of the bare nuclei's repulsion. The spin is the excess of electrons with one spin over those with the other, or 2S. Where S² is well over S(S + 1), the determinant mixes several spin states, and its spin needn't be the true ground state's. Other methods' spins are given where their lowest configuration's differs. A dipole is positive if the second atom's end is. The next configuration's energy is over the lowest's, and is given only where one that was run lies within 1 eV. It has to differ in its numbers of σ, π, δ or φ electrons, or of doubly filled orbitals.", "values": [{"distance_Å": 0.4, "screening": 0.0615, "electrons": "42 σ, 52 π, 24 δ, 4 φ", "spin": 0, "S²": 0.0, "highest_filled_level_eV": -4.83, "dipole_D": 3.08, "next_configuration_eV": 0.63, "starts_tried": 12}, {"distance_Å": 0.45, "screening": 0.0476, "electrons": "42 σ, 52 π, 24 δ, 4 φ", "spin": 0, "S²": 0.0, "highest_filled_level_eV": -4.39, "dipole_D": 1.75, "next_configuration_eV": 0.22, "starts_tried": 14}, {"distance_Å": 0.5, "screening": 0.0374, "electrons": "43 σ, 51 π, 24 δ, 4 φ", "spin": 2, "S²": 2.01, "highest_filled_level_eV": -4.1, "dipole_D": 3.8, "next_configuration_eV": 0.39, "starts_tried": 18}, {"distance_Å": 0.6, "screening": 0.0242, "electrons": "44 σ, 50 π, 24 δ, 4 φ", "spin": 2, "S²": 2.02, "highest_filled_level_eV": -4.39, "dipole_D": 5.24, "next_configuration_eV": 0.43, "starts_tried": 18}, {"distance_Å": 0.7, "screening": 0.0162, "electrons": "44 σ, 51 π, 23 δ, 4 φ", "spin": 2, "S²": 2.01, "highest_filled_level_eV": -4.47, "dipole_D": 5.13, "next_configuration_eV": 0.02, "starts_tried": 23}, {"distance_Å": 0.8, "screening": 0.0109, "electrons": "44 σ, 52 π, 22 δ, 4 φ", "spin": 2, "S²": 2.01, "highest_filled_level_eV": -4.91, "dipole_D": 5.87, "next_configuration_eV": 0.07, "starts_tried": 22}, {"distance_Å": 0.9, "screening": 0.00745, "electrons": "44 σ, 52 π, 22 δ, 4 φ", "spin": 2, "S²": 2.01, "highest_filled_level_eV": -4.84, "dipole_D": 5.73, "next_configuration_eV": 0.8, "starts_tried": 20}, {"distance_Å": 1.0, "screening": 0.00527, "electrons": "44 σ, 52 π, 22 δ, 4 φ", "spin": 2, "S²": 2.01, "highest_filled_level_eV": -4.63, "dipole_D": 5.6, "next_configuration_eV": 0.73, "starts_tried": 20}, {"distance_Å": 1.1, "screening": 0.0038, "electrons": "44 σ, 52 π, 22 δ, 4 φ", "spin": 2, "S²": 2.01, "highest_filled_level_eV": -3.85, "dipole_D": 5.37, "next_configuration_eV": 0.24, "starts_tried": 21}, {"distance_Å": 1.2, "screening": 0.00274, "electrons": "45 σ, 52 π, 21 δ, 4 φ", "spin": 2, "S²": 2.01, "highest_filled_level_eV": -4.54, "dipole_D": 2.59, "next_configuration_eV": 0.6, "starts_tried": 16}, {"distance_Å": 1.3, "screening": 0.00197, "electrons": "45 σ, 52 π, 21 δ, 4 φ", "spin": 2, "S²": 2.01, "highest_filled_level_eV": -4.3, "dipole_D": 2.63, "spin_in_other_methods": {"LDA": 0, "ωB97M-V": 0, "MP2": 0, "CCSD(T)": 0}, "next_configuration_eV": 0.67, "starts_tried": 16}, {"distance_Å": 1.4, "screening": 0.00142, "electrons": "45 σ, 52 π, 21 δ, 4 φ", "spin": 2, "S²": 2.01, "highest_filled_level_eV": -3.75, "dipole_D": 2.51, "spin_in_other_methods": {"LDA": 0, "PBE0": 0, "ωB97M-V": 0, "MP2": 0, "CCSD(T)": 0}, "next_configuration_eV": 0.07, "starts_tried": 19}, {"distance_Å": 1.5, "screening": 0.001, "electrons": "46 σ, 52 π, 20 δ, 4 φ", "spin": 0, "S²": 0.0, "highest_filled_level_eV": -4.43, "dipole_D": 1.05, "next_configuration_eV": 0.4, "starts_tried": 14}, {"distance_Å": 1.6, "screening": 0.000706, "electrons": "46 σ, 52 π, 20 δ, 4 φ", "spin": 0, "S²": 0.0, "highest_filled_level_eV": -4.45, "dipole_D": 1.05, "next_configuration_eV": 0.81, "starts_tried": 14}, {"distance_Å": 1.8, "screening": 0.000321, "electrons": "46 σ, 52 π, 20 δ, 4 φ", "spin": 0, "S²": 0.0, "highest_filled_level_eV": -4.55, "dipole_D": 1.92, "next_configuration_eV": 0.94, "starts_tried": 14}, {"distance_Å": 2.0, "screening": 9.76e-05, "electrons": "46 σ, 52 π, 20 δ, 4 φ", "spin": 0, "S²": 0.0, "highest_filled_level_eV": -4.73, "dipole_D": 3.52, "next_configuration_eV": 0.95, "starts_tried": 14}, {"distance_Å": 2.2, "screening": -2.89e-05, "electrons": "46 σ, 52 π, 20 δ, 4 φ", "spin": 0, "S²": 0.0, "highest_filled_level_eV": -4.82, "dipole_D": 4.86, "starts_tried": 14}, {"distance_Å": 2.4, "screening": -9.16e-05, "electrons": "46 σ, 52 π, 20 δ, 4 φ", "spin": 0, "S²": 0.0, "highest_filled_level_eV": -4.46, "dipole_D": 5.79, "next_configuration_eV": 0.58, "starts_tried": 15}]}, "convergence_with_the_basis": [{"distance_Å": 0.5, "r²SCAN_eV": {"double_zeta": 3938.9, "triple_zeta": 3897.4, "quadruple_zeta": 3883.8}, "triple_over_quadruple_in_%": 0.3}, {"distance_Å": 1.0, "r²SCAN_eV": {"double_zeta": 280.3, "triple_zeta": 274.7, "quadruple_zeta": 273.1}, "triple_over_quadruple_in_%": 0.6}, {"distance_Å": 1.5, "r²SCAN_eV": {"double_zeta": 35.08, "triple_zeta": 34.93, "quadruple_zeta": 34.73}, "triple_over_quadruple_in_%": 0.6}, {"distance_Å": 2.0, "r²SCAN_eV": {"double_zeta": 2.552, "triple_zeta": 2.544, "quadruple_zeta": 2.529}, "triple_over_quadruple_in_%": 0.6}], "against_VASP": {"about": "How close VASP's PAW files can come. These are other runs than those above: r²SCAN without spin and with Fermi smearing of 0.3 eV, for the pair and its atoms, so that both codes treat spin and occupations alike. The values are free energies. VASP had its PBE-made files, a cubic box of 11 Å and the stated cutoff. Its error is against PySCF with all electrons, and includes those of its frozen cores, its overlapping spheres, its cutoff and its box, and that of PySCF's basis. The box's reached 3.5% in tests with Cs, at 3 eV. VASP's error is given as a percentage only where the all-electron repulsion is over 3 eV. A null is a run that didn't converge or finish, as VASP's may not where its spheres overlap far.", "values": [{"distance_Å": 1.1, "all_electrons_eV": 179.4, "VASP_eV": {"Sb and Lu_3 at 400 eV": 32.61, "Sb and Lu at 400 eV": 35.85, "Sb_sv_GW and Lu at 900 eV": 278.7}, "error_in_%": {"Sb and Lu_3 at 400 eV": -81.8, "Sb and Lu at 400 eV": -80.0, "Sb_sv_GW and Lu at 900 eV": 55.4}}, {"distance_Å": 1.2, "all_electrons_eV": 118.7, "VASP_eV": {"Sb and Lu_3 at 400 eV": 27.19, "Sb and Lu at 400 eV": 31.98, "Sb_sv_GW and Lu at 900 eV": 173.3}, "error_in_%": {"Sb and Lu_3 at 400 eV": -77.1, "Sb and Lu at 400 eV": -73.1, "Sb_sv_GW and Lu at 900 eV": 46.0}}, {"distance_Å": 1.3, "all_electrons_eV": 78.7, "VASP_eV": {"Sb and Lu_3 at 400 eV": 23.96, "Sb and Lu at 400 eV": 31.39, "Sb_sv_GW and Lu at 900 eV": 108.1}, "error_in_%": {"Sb and Lu_3 at 400 eV": -69.5, "Sb and Lu at 400 eV": -60.1, "Sb_sv_GW and Lu at 900 eV": 37.3}}, {"distance_Å": 1.4, "all_electrons_eV": 52.06, "VASP_eV": {"Sb and Lu_3 at 400 eV": 21.3, "Sb and Lu at 400 eV": 29.07, "Sb_sv_GW and Lu at 900 eV": 66.99}, "error_in_%": {"Sb and Lu_3 at 400 eV": -59.1, "Sb and Lu at 400 eV": -44.2, "Sb_sv_GW and Lu at 900 eV": 28.7}}, {"distance_Å": 1.5, "all_electrons_eV": 34.32, "VASP_eV": {"Sb and Lu_3 at 400 eV": 18.38, "Sb and Lu at 400 eV": 24.32, "Sb_sv_GW and Lu at 900 eV": 41.39}, "error_in_%": {"Sb and Lu_3 at 400 eV": -46.4, "Sb and Lu at 400 eV": -29.1, "Sb_sv_GW and Lu at 900 eV": 20.6}}, {"distance_Å": 1.6, "all_electrons_eV": 22.44, "VASP_eV": {"Sb and Lu_3 at 400 eV": 14.99, "Sb and Lu at 400 eV": 18.67, "Sb_sv_GW and Lu at 900 eV": 25.64}, "error_in_%": {"Sb and Lu_3 at 400 eV": -33.2, "Sb and Lu at 400 eV": -16.8, "Sb_sv_GW and Lu at 900 eV": 14.3}}, {"distance_Å": 1.8, "all_electrons_eV": 8.742, "VASP_eV": {"Sb and Lu_3 at 400 eV": 7.514, "Sb and Lu at 400 eV": 8.573, "Sb_sv_GW and Lu at 900 eV": 9.429}, "error_in_%": {"Sb and Lu_3 at 400 eV": -14.1, "Sb and Lu at 400 eV": -1.9, "Sb_sv_GW and Lu at 900 eV": 7.9}}, {"distance_Å": 2.0, "all_electrons_eV": 2.0, "VASP_eV": {"Sb and Lu_3 at 400 eV": 1.808, "Sb and Lu at 400 eV": 2.068, "Sb_sv_GW and Lu at 900 eV": 2.179}}, {"distance_Å": 2.2, "all_electrons_eV": -1.263, "VASP_eV": {"Sb and Lu_3 at 400 eV": -1.326, "Sb and Lu at 400 eV": -1.226, "Sb_sv_GW and Lu at 900 eV": -1.192}}, {"distance_Å": 2.4, "all_electrons_eV": -2.676, "VASP_eV": {"Sb and Lu_3 at 400 eV": -2.703, "Sb and Lu at 400 eV": -2.639, "Sb_sv_GW and Lu at 900 eV": -2.629}}]}, "run_times": ["a free atom's levels in PySCF, in r²SCAN and then Hartree–Fock, to choose its frozen core, 2 runs (1 atoms): 17 to 18 s each on 16 vCPUs (AMD EPYC).", "all-electron runs of a free atom in PySCF: a search of its configurations in r²SCAN, and then LDA, PBE0, ωB97M-V, Hartree–Fock, MP2 and CCSD(T), 2 runs (1 atoms): 137 to 147 s each on 16 vCPUs (AMD EPYC).", "all-electron runs of the pair at each distance in PySCF: a search of its configurations in r²SCAN, and then LDA, PBE0, ωB97M-V, Hartree–Fock, MP2 and CCSD(T) (2 atoms): 11,422 s on 32 vCPUs (AMD EPYC).", "a search of the pair's configurations, in all-electron Hartree–Fock in PySCF (2 atoms): 5,406 s on 32 vCPUs (AMD EPYC).", "all-electron runs of a free atom in PySCF, from each high-spin filling of its s and d orbitals: r²SCAN, LDA, PBE0, ωB97M-V, Hartree–Fock, MP2 and CCSD(T) (1 atoms): 289 s on 16 vCPUs (Intel Xeon).", "all-electron r²SCAN single points without spin in PySCF, of the pair and its atoms (2 atoms): 464 s on 16 vCPUs (AMD EPYC)."]}